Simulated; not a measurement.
{"formula": "Bi4Nb2O11", "space_group": "P-1", "property": "surface energy and band edges", "of": {"face": "(0 0 1)", "termination": "half a plane of O, with O at 1.45 Å beneath it as cut"}, "method": {"name": "r²SCAN on a slab, with HSE06 for the band edges that are marked so", "program": "dft", "known_error": "In our tests on ten faces, ionisation energies were on average 0.4 eV off in HSE06 and 0.8 in r²SCAN, and up to 1.1 and 1.7 too low (MgO), and seven faces' affinities 0.3 and 0.4 eV off on average, and up to 0.9 and 1.2; the surface energy is untested."}, "notes": ["The cut leaves half of one plane on each side, and a face that ends in a whole plane can have very different values.", "The cut breaks 3.9 Nb–O (2.00 Å) bonds per nm², for the two new faces together.", "The slab is bare and stoichiometric. A learned potential (PET-OMat) chose its cut and starting positions, from which r²SCAN relaxed it, with its middle held. A reconstruction may have been missed."], "structure": {"cell": {"a": 6.627, "b": 7.693, "c": 9.901, "alpha": 79.13, "beta": 89.81, "gamma": 89.76}, "sites": [["Bi", "2i", 0.075, 0.0537, 0.3165], ["Bi", "2i", 0.1247, 0.551, 0.3332], ["Bi", "2i", 0.2495, 0.8715, 0.0228], ["Bi", "2i", 0.2659, 0.3763, 0.0211], ["Nb", "2i", 0.4021, 0.1932, 0.6919], ["Nb", "2i", 0.41, 0.6935, 0.6834], ["O", "2i", 0.0415, 0.0907, 0.1041], ["O", "2i", 0.1027, 0.6125, 0.1187], ["O", "2i", 0.1314, 0.6517, 0.6703], ["O", "2i", 0.1333, 0.2612, 0.6492], ["O", "2i", 0.2819, 0.8523, 0.264], ["O", "2i", 0.2804, 0.2736, 0.2618], ["O", "2i", 0.3431, 0.945, 0.7128], ["O", "2i", 0.3902, 0.1754, 0.8935], ["O", "2i", 0.4128, 0.6353, 0.9024], ["O", "2i", 0.4876, 0.4525, 0.6854], ["O", "2i", 0.4923, 0.7819, 0.5001]], "relaxed_in": "r²SCAN", "starting_structure": "a guess, made by putting other elements into another crystal's structure, and relaxing or resizing it with learned potentials", "slab": {"atoms": 102, "thickness_A": 29.2, "surface_cell": {"a": 6.63, "b": 7.69, "gamma": 89.8}}}, "values": {"surface_energy_J_per_m2": 0.4, "ionisation_energy_eV": 6.71, "electron_affinity_eV": 4.03, "ionisation_energy_hse06_eV": 7.23, "electron_affinity_hse06_eV": 3.74, "gap_at_face_eV": 2.68, "tensile_surface_stress_averaged_over_directions_N_per_m": 0.7, "outer_atoms_move_out_from_slab_middle_A": {"O": 0.07}}, "ground_state": {"method": "r²SCAN", "program": "dft", "energy_above_hull_meV_per_atom": 0, "magnetic_order": "none"}, "notes_on_the_results": {"notes": ["The values leave out spin–orbit coupling, which takes the crystal's gap from 2.68 to 2.64 eV, and can move both band edges.", "The remaining notes are on the crystal's structure and ground state.", "Without spin–orbit coupling, a wide gap in r²SCAN of an oxide of Bi is typically within about 10% of the measured edge of absorption."]}, "run_times": {"this_property": ["The learned potential PET-OMat, first guess at the structure, which DFT may not use (34 atoms): 17 s on 4 vCPUs (AMD EPYC).", "The learned potential PET-OMat, screening and relaxations of candidate slabs, 4 runs: from 2.3 min (at most 128 atoms, 1 face) to 14 min (at most 128 atoms, 13 faces) on 16 vCPUs (AMD EPYC), summing to 24 min.", "r²SCAN relaxation in a fixed cell, 7 runs (cell with vacuum): from 47 s (68 atoms, 6 k-points, 10 steps) to 1.9 min (102 atoms, 6 k-points, 13 steps) on 16 vCPUs (AMD EPYC), summing to 8.1 min.", "r²SCAN single point, 13 runs: from 11 s (34 atoms, 36 k-points) to 73 s (102 atoms, 12 k-points, cell with vacuum) on 16 vCPUs (AMD EPYC), summing to 6.6 min.", "r²SCAN single point with band energies, 4 runs: from 9 s (34 atoms, 18 k-points, bands at 1 k-point) to 2.0 min (102 atoms, 12 k-points, bands at 20 k-points, cell with vacuum) on 16 vCPUs (AMD EPYC), summing to 5.7 min.", "HSE06 single point with band energies (34 atoms, 18 k-points, bands at 2 k-points): 58 s on 16 vCPUs (AMD EPYC).", "HSE06 single point, 3 runs (68 atoms, 4 k-points, cell with vacuum): 62 s to 2.3 min each on 16 vCPUs (AMD EPYC), summing to 4.7 min.", "Together these used 13 vCPU-hours.", "These runs were for 4 cuts of its faces together."]}}